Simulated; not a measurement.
{"what": "Modifying a surface, as before an etch: added O, on bare Au(111)", "coverage": "4 O atoms in the cell, which is 4.6 per nm², or 1/3 for each (1×1) cell of the unreconstructed face", "series": "The coverage changes, through 1, 3, 4, 6, 9, 12, 18 and 24 in the cell.", "method": "Plane-wave PAW DFT in our DFT code, with a smooth cutoff centred on 570 eV, a shifted 4×4 mesh, a dipole correction, and Gaussian smearing of 0.2 eV, extrapolated to zero. Slabs and gases were relaxed in r²SCAN+rVV10. RPBE and rev-vdW-DF2 are single points on the r²SCAN+rVV10 structures and lattice, and of those only rev-vdW-DF2 has dispersion. The cell keeps the untreated lattice, so a modified layer can be strained. Energies have no zero-point, thermal or spin–orbit terms, and none is a barrier. Each slab's energy had a search for lower electronic states, spin-polarised ones included. Each gas is the lowest of a few shapes, in each functional's own lowest spin, which needn't be the measured ground state.", "starting_surface": "Au₆₀, over 87.4 Å². The slab was cut from the bulk crystal, with 5 atomic layers. The lowest 2 are held at the bulk's places. It lacks any reconstruction that needs a larger cell or another number of atoms, which the real clean face can have.", "search": "Basin hopping with short anneals, on the learned potentials PET-MAD-XS and PET-MAD-S (1.6), which have no spin, tried 6,726 structures, with the added atoms on the surface, in its bonds and beneath it. From the lowest, 200 more were tried on another learned potential. In at least one round the lowest there didn't count, as part of its layer had come off or stood too high. The lowest structures on like materials were also tried here, first on a learned potential. The surface's own atoms could move, but none was added or lost. A structure didn't count if a molecule had come off, if two like added atoms had bonded, if one lay among the held atoms, or if it stood over 6 Å above the starting top. DFT calculated 19 of them and relaxed 12, with PET-MAD-S choosing the optimiser's steps. DFT ranked them without spin, apart from the few that had a search for lower states. The lowest in this cell needn't be the real surface's form, nor one that it can reach.", "known_errors": "This kind's check against measurements passed for structures, and missed for energies and levels. In r²SCAN+rVV10, 25 bond lengths of adatoms on metals, Si and Ge were off by a mean 1.3% (0.03 Å), and the commonest site was right in all 30 layers, though for I on Ni(100) the lowest structure was a rebuilt one, and not the measured overlayer. It overbound H, O, Cl and I on metals by a mean 12% of the bond to the free atom (0.41 eV in 14 cases, against a mark of 8%), and by 28% in the four with a halogen. On those 14, rev-vdW-DF2 erred by 12% and RPBE by 5%. They take the lowest calculated coverage, which can be below the measured one. In r²SCAN+rVV10, eight changes of a work function, ionisation energy or electron affinity were off by a mean 38% (0.51 eV, against a mark of 25%), and 11 of 12 measured signs were right. The largest error was 87% (2.6 eV), for O on diamond, where the search found a rebuilt layer that the real surface needn't have. Against nine measured enthalpies of reactions among main-group gases, the bare electronic energies were off by a mean 2% (0.16 eV) in r²SCAN+rVV10, 8% in RPBE, 5% in rev-vdW-DF2 and 2% in HSE06. Against four of tungsten's fluorides, which also lack spin–orbit coupling, r²SCAN+rVV10 overbound by a mean 7% (0.9 eV). Removal energies haven't been checked against measurements, and aren't etch rates. They can jump by several eV between coverages, with how well the hole heals. Of about 1,600 whose remaining atoms another calculation also reached, a fifth were over 10% lower with the rest in its lowest known form. RPBE's removal energies can be far below the others'. In one test each on Si, TiN and HfO₂, relaxing the slabs in RPBE at its own volume raised them by 1, 5 and 19% (up to 0.65 eV), which closed under a fifth of that difference. A second search, twice as hard and from another seed, ended over 0.05 eV a cell above or below the first in 3 of 78 plain overlayers, and in 33 of 76 rebuilt layers. Those 33 differed by a median 3% of the mean reaction energy (0.04 eV), and four by over 10%. On the same structures and one k-point, VASP differed from our DFT code by a mean 0.7% in both 173 reaction energies (0.01 eV) and 100 removal energies (0.03 eV). Lower structures can still have been missed. A rebuilt layer's shift of levels depends on the structure that its search ended in, which all the methods share. In 76 such layers a second search moved it by a mean 22% (0.24 eV) in r²SCAN+rVV10, and by up to 2 eV, with a change of sign. It moved 78 plain overlayers' shifts by a mean 4%, and seven of those by 0.05 to 0.5 eV.", "lowest_structure_in_r²SCAN+rVV10": "Back bonds broken in the cell: 3. Added atoms that lie beneath a neighbour: 1.", "reaction_energies_eV (negative is downhill)": [{"reaction": "1/2 O₂(g) → O(surface)", "mean_from_the_starting_surface": {"r²SCAN+rVV10": -0.14, "RPBE": 0.37, "rev-vdW-DF2": -0.08}, "methods_on_its_sign": "they disagree, though the two with dispersion agree", "mean_from_3_to_4_in_the_cell": {"r²SCAN+rVV10": -0.17, "RPBE": 0.72, "rev-vdW-DF2": 0.0}}, {"reaction": "O(g) → O(surface)", "mean_from_the_starting_surface": {"r²SCAN+rVV10": -2.98, "RPBE": -2.52, "rev-vdW-DF2": -3.17}, "methods_on_its_sign": "they agree"}, {"reaction": "H₂O(g) → O(surface) + H₂(g)", "mean_from_the_starting_surface": {"r²SCAN+rVV10": 2.34, "RPBE": 2.73, "rev-vdW-DF2": 2.34}, "methods_on_its_sign": "they agree"}], "taking_off_an_atom": {"about": "The energy to take one atom of the surface into the gas, alone or with ligands from within 5 Å. PET-MAD-S ranked up to 12 unlike atoms that have enough within that reach, mostly with only their own and the nearest others, and DFT relaxed what the easiest of those left behind. That had no further search, so each value is an upper bound on its reaction's energy in this cell. A lone atom was taken from a modified site. Bonds and moves are net changes, since a like atom can drop into the hole. Only these products were tried.", "from_this_surface": [{"leaves_as": "Au(g)", "its_unpaired_electrons_in_r²SCAN+rVV10": 1, "energy_eV": {"r²SCAN+rVV10": 4.04, "RPBE": 2.46, "rev-vdW-DF2": 3.47}, "methods_on_the_sign": "they agree", "bonds_cut": {"Au–Au": 4, "Au–O": 2}, "atoms_tried": 2, "largest_move_of_the_rest_Å": 0.71}, {"leaves_as": "AuO(g)", "its_unpaired_electrons_in_r²SCAN+rVV10": 1, "energy_eV": {"r²SCAN+rVV10": 4.32, "RPBE": 2.5, "rev-vdW-DF2": 3.8}, "methods_on_the_sign": "they agree", "bonds_cut": {"Au–Au": 4, "Au–O": 3}, "its_ligands": "It had 1 of its 1 ligand already.", "atoms_tried": 3, "largest_move_of_the_rest_Å": 0.43}], "from_the_starting_surface": [{"leaves_as": "Au(g)", "its_unpaired_electrons_in_r²SCAN+rVV10": 1, "energy_eV": {"r²SCAN+rVV10": 4.62, "RPBE": 3.02, "rev-vdW-DF2": 4.09}, "methods_on_the_sign": "they agree", "bonds_cut": {"Au–Au": 9}, "atoms_tried": 1, "largest_move_of_the_rest_Å": 0.1}]}, "the_modified_layer": {"about": "All in r²SCAN+rVV10, as means over each group. For the surface's own atoms, two numbers are the values before and after the modification. Bonds are judged by distance. A back bond joins two of the starting surface's atoms, other than H and terminal groups, and counts as broken once it's 25% longer or another atom has gone into it. ICOHP (more negative for a stronger covalent bond, and not a bond energy) and the bond order ICOBI come from our DFT code's own, still provisional projection, and compare only between bonds of the same elements. Bader's charges are left out where their basins are in doubt. Löwdin's depend on the projection, and show only trends.", "added_atoms": [{"atoms": "3 O, bonded to 3 Au", "height_over_those_Å": 1.17, "Bader_charge_e": -0.79, "Löwdin_charge_e": -0.82, "O–Au": {"length_Å": 2.081, "range_Å": [1.98, 2.13], "ICOHP_eV": -2.63, "ICOBI": 0.38}}, {"atoms": "1 O, bonded to 4 Au, with at least one of those over 0.6 Å above it", "height_over_those_Å": -0.02, "Bader_charge_e": -0.89, "Löwdin_charge_e": -0.86, "O–Au": {"length_Å": 2.103, "range_Å": [2.01, 2.38], "ICOHP_eV": -2.51, "ICOBI": 0.32}}], "lowest_and_highest_added_atom_over_the_starting_top_Å": [-0.16, 1.41], "mean_distance_to_the_nearest_like_added_atom_Å": {"O": 3.99}, "the_surface's_atoms": [{"atoms": "7 Au, bonded to 1 O of the added atoms", "rise_Å": 0.01, "Bader_charge_e": [-0.03, 0.2], "change_of_Löwdin_charge_e": 0.23, "back_bonds_an_atom": {"before": 9.4, "kept": 9.0, "broken": 0.4}, "kept_back_bonds": {"to": "Au", "length_Å": [2.905, 2.893], "ICOHP_eV": [-0.68, -0.64], "ICOBI": [0.105, 0.101]}}, {"atoms": "3 Au, bonded to 2 O of the added atoms", "rise_Å": 0.65, "Bader_charge_e": [-0.04, 0.5], "change_of_Löwdin_charge_e": 0.47, "back_bonds_an_atom": {"before": 9.0, "kept": 8.0, "broken": 1.0}, "kept_back_bonds": {"to": "Au", "length_Å": [2.905, 3.115], "ICOHP_eV": [-0.69, -0.29], "ICOBI": [0.111, 0.047]}}], "broken_back_bonds_in_the_cell": 3}, "levels_eV": {"work_function_before_and_after": {"r²SCAN+rVV10": [5.27, 5.84], "RPBE": [4.99, 5.51], "rev-vdW-DF2": [5.44, 5.94]}, "its_change": {"r²SCAN+rVV10": 0.57, "RPBE": 0.52, "rev-vdW-DF2": 0.5}}, "other_structures": {"others_that_r²SCAN+rVV10_relaxed_to_within_0.01_to_0.2_eV_a_cell": 3, "some_with_other_sites_or_bonds (which needn't be the next lowest)": [{"r²SCAN+rVV10_energy_above_this_one_eV_a_cell": 0.66, "added_atoms": "4 O bonded to 3 Au, in an fcc hollow. Broken bonds of the surface's own: 0."}]}, "structure": {"about": "Relaxed in r²SCAN+rVV10, in Cartesian Å, and without its 36 deepest atoms.", "cell": [[10.044, 0.0, 0.0], [-5.022, 8.698, 0.0], [0.0, 0.0, 29.0]], "added": ["O 5.17 6.06 12.88", "O 0.14 8.40 12.88", "O -0.34 2.88 12.88", "O 3.33 2.88 11.31"], "others": ["Au 4.25 4.47 12.13", "Au 1.50 2.88 12.13", "Au 4.25 1.29 12.13", "Au -3.26 5.86 11.51", "Au 4.19 7.36 11.51", "Au -0.98 4.37 11.51", "Au 1.76 8.59 11.51", "Au -0.83 7.10 11.50", "Au 9.07 1.39 11.50", "Au 1.72 0.09 11.35", "Au 6.55 2.88 11.35", "Au 1.72 5.67 11.35", "Au -1.69 5.78 9.18", "Au 3.33 8.68 9.18", "Au -4.19 7.25 9.09", "Au 3.37 5.75 9.09", "Au 0.83 1.48 9.09", "Au 3.37 0.01 9.09", "Au 5.80 4.35 9.09", "Au 5.80 1.41 9.09", "Au 0.83 4.28 9.09", "Au 8.32 2.88 9.09", "Au 0.84 7.20 9.09", "Au 3.33 2.88 8.93"]}, "run_times": ["r²SCAN+rVV10 relaxation of the starting surface in our DFT code, with other functionals' single points (60 atoms): 2,122 s on 16 vCPUs (Intel Xeon).", "r²SCAN+rVV10 relaxations of a gas in our DFT code, with other functionals' single points, 6 runs (1 to 3 atoms): 29 to 971 s each on 8 vCPUs (AMD EPYC, Intel Xeon).", "relaxations with the treatment undone, on the learned potential PET-MAD-S (1.6): 39 s on 32 vCPUs (Intel Xeon).", "r²SCAN+rVV10 relaxations of the surfaces that products leave behind, in our DFT code, with other functionals' single points, 2 runs (59 to 63 atoms): 1,053 to 3,064 s each on 32 vCPUs (AMD EPYC, Intel Xeon).", "basin hopping on the learned potentials PET-MAD-XS and PET-MAD-S (1.6), 2 runs (64 atoms): 611 to 735 s each on 16 vCPUs (AMD EPYC, Intel Xeon).", "random changes to structures, with no calculation: 5 s on 4 vCPUs (AMD EPYC).", "relaxations with a learned potential, and not DFT, 2 runs (64 atoms): 2 to 20 s each on one shared H100.", "r²SCAN+rVV10 relaxations of a coverage's candidates in our DFT code, with other functionals' single points (64 atoms): 3,658 s on 32 vCPUs (AMD EPYC)."]}